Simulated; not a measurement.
{"title": "Selective deposition: a molecule's loss from a full layer of SiMe₃(NEt₂) [(diethylamino)trimethylsilane] on bare W(110), by H₂O [water]", "notation": "A star marks what is bound to the surface. Where an atom or a bond is called the face's, it may be the layer's.", "scope": "Only a few sorts of loss were searched, and “the by-product” is whatever leaves the layer. The co-reactant has to react within the layer. Any that splits elsewhere on the metal and diffuses in is left out. No other isomer of what leaves was searched.", "series": [{"series": "Selective deposition: a molecule's loss from a layer of SiMe₃(NEt₂) [(diethylamino)trimethylsilane] on each surface, by H₂O [water]", "what_changes": "the surface"}, {"series": "Selective deposition: a molecule's loss from a layer of each inhibitor on bare W(110), by H₂O [water]", "what_changes": "the inhibitor"}, {"series": "Selective deposition: a molecule's loss from a layer of SiMe₃(NEt₂) [(diethylamino)trimethylsilane] on bare W(110), by each co-reactant", "what_changes": "the co-reactant"}], "method": {"slab": "The slab was cut from the bulk crystal, with 4 atomic layers. The lowest 2 are held at the bulk's places. Its pattern was then repeated in a wider cell. It carries a layer of SiC₇H₁₈N from SiMe₃(NEt₂), held by C–W and N–W bonds (SiMe₃(NEt₂) → SiC₇H₁₈N* + ½ H₂), with 3 in the cell, or 2.0 per nm². Learned potentials proposed that packing, and it's full by our own criterion. For each sort of loss up to three molecules were tried, from the half that the potential finds better held (or the nearest pairs, for a disulfide), and the easiest is given. A weaker one may go sooner, and the last ones later. For this record DFT relaxed all but the 42 held atoms of the slab's 165 (W₈₄Si₃C₂₁H₅₄N₃), in a periodic cell of 12.94 by 12.94 Å at 118° (1.48 nm²) that is 27.5 Å high.", "dft": "Plane-wave PAW DFT, with a cutoff of 540 eV (around which the plane waves fade out), a 2×2 mesh of k-points shifted from Γ by 0.5 and 0.5 of a step, Gaussian smearing of 0.2 eV and a dipole correction. Each gas is one molecule in a box, at the same cutoff. Structures were converged on r²SCAN+rVV10's own forces, to 0.03 eV/Å unless a doubt says otherwise, by our optimiser, in which a learned potential only chooses the next point. Each energy is then a single point with a search for lower electronic states, magnetic ones included. The values in optB88-vdW, rev-vdW-DF2 and RPBE are such single points on r²SCAN+rVV10's structures, and not those methods' own minima or saddles. RPBE has no dispersion term, so can put a state that dispersion binds, as it does a large adsorbed molecule, far too high.", "search_for_poses": "The bound state is the lowest unreacted one that the searches for reactions met, so only places near the reacting sites were tried.", "search_for_reactions": "The sorts of reaction were chosen by rule, from the molecule's groups and the face's sites. Each was searched with the potential PET-MAD (PET-MAD-S 1.6, learned from r²SCAN without spin), with D3(BJ) added, from many docked starts at a few sites of each kind, by climbing from half-made bonds and by driving them. DFT followed the likeliest paths of the likeliest sorts, going by their tops and by how firmly their products are held. A product is its own path's, and a lower one may lie at another site. A saddle has a negative curvature in DFT, and was followed down on both sides. No barrier was searched for between the gas, the bound state and a path's own start. A lower path, or another reaction altogether, may exist.", "warnings": "The optimiser's points go through the program's interface for dynamics, which can warn of a trajectory's energy whenever the search jumps to an unrelated structure. A real change of electronic state at a given structure shows against its single point, and is then listed as a doubt.", "states": "All of these are r²SCAN+rVV10's, unless a key names another method. An atom's number is its place in the cell, and a bonded neighbour is any atom within about 1.3 times the sum of the covalent radii, which at a saddle can be a mere contact. Energies count from the surface before the step, with any arriving gas far away. An imaginary wavenumber is from DFT's curvature along a direction that the optimiser's model gave, so its size is a lower limit. Where a molecule has no bound empty level, its LUMO is a state of its box. A d band's centre is taken from 10 eV below the Fermi level to 5 eV above. The dipole is the whole cell's, and is positive where its positive end is on top. Lists of vibrations hold the other atoms still, and so can give a smaller imaginary one. Positions are those of the molecule and the atoms that hold it, with the vacuum along +z."}, "known_errors": ["This method's transition states missed our check against measurements: r²SCAN+rVV10 put 18 of 19, mostly of small molecules on silicon and metals, lower against the gas than experiments do, and was off by 0.38 eV on average (76% of their mean size, or 3.7 decades in a rate at 250 °C), and rev-vdW-DF2 by 0.30 eV (59%). A second check judged r²SCAN+rVV10's mean errors by pass marks that we fixed beforehand. Its measurements are mostly of small molecules, and its desorptions mostly of weakly bound ones, near 200 K. The 55 free-energy barriers to desorption from metals were 22% off, mostly too high, which passes, but is no better than guessing one value for all (rev-vdW-DF2 was 30% off, mostly too low, and misses). Without Au and Ag r²SCAN+rVV10's error is 32%, which would miss. The 31 on bare oxides and graphite were 18% off, which passes (rev-vdW-DF2 was 29% off, and misses). The 20 prefactors of desorption were 1.5 decades off, mostly too high, which only just passes, but is no better than guessing one value for all. The 16 free-energy barriers to a first reaction on metals were 26% off, mostly too low, which misses (rev-vdW-DF2 was 26% off, mostly too low, and misses). The 14 free-energy barriers to a layer's decomposition on metals were 51% off, mostly too high, which misses, and is no better than guessing one value for all (rev-vdW-DF2 was 50% off, and misses). The worst was four times too high, in a perfect layer that left its fragments no free site, and 3 more layers gave no value. The 10 chances that a precursor reacts at a collision were 4.2 decades off, too high in 8, which misses, and is no better than guessing one value for all (rev-vdW-DF2 was 4.0 decades off, too high in 8, and misses). About half of those references are our estimates from the dose that saturates a face, whereas the calculation is for its best site. The 12 chances that H₂ or CH₄ reacts at a collision with a metal were 1.6 decades off, too high in 12, which passes (rev-vdW-DF2 was 1.0 decades off, too high in 10, and passes). The 43 full layers' densities were 27% off, which misses. On metals the outcome was right for 42 of 43 molecules that react on heating, and 18 of 27 that leave whole, which misses. Another 5 of its slowest cases hadn't ended. No rate was checked for a precursor of Mo, Ru or Hf, on a native oxide, or for any precursor on a layer.", "Outside the rates, energies are electronic ones, extrapolated to no smearing, with no zero-point, thermal or entropy terms and no spin–orbit coupling. They hold for this slab and coverage, and the slab's size wasn't varied for this case.", "The layer is one small, perfect patch, and its neighbours' rearranging adds noise to every energy. A molecule beside a gap, a step or an earlier loss may go much sooner. One that has made further bonds to the face or to its neighbours, which this layer leaves out, may go much later.", "These are calculated steps on ideal slabs, and no forecast of whether or where a film grows, even where the methods agree. A rule that we built on such steps called 22 of 50 published cases of selective deposition rightly (44%), where always saying “no selectivity” gets 25."], "doubts": ["Some of these results are doubtful; see the notes after them."], "binding": {"value": {"quantity": "adsorption energy, which is negative where it binds. With its sign turned it's the barrier to desorption, if none lies in the way of adsorption", "eV": {"r²SCAN+rVV10": -0.32, "optB88-vdW": -0.25, "rev-vdW-DF2": -0.21, "RPBE": 0.39}, "agreement": "The slab's 3 methods with dispersion agree on the sign, and span 0.11 eV, or 34% of r²SCAN+rVV10's value. RPBE, without dispersion, has the opposite sign to r²SCAN+rVV10."}, "held_by": "no bond or hydrogen bond, going by distances", "shortest_distances_Å": {"its H to the face's C": 2.17}, "states": {"the surface alone": {"bonded_neighbours_Å": {"W75": "H142 1.98, C140 2.40, 10 W at 2.66 to 3.16", "C127": "H134 1.10, H135 1.10, N126 1.46, C128 1.53"}, "bader_charges_e": {"W75": 0.11, "C127": 0.4}, "work_function_eV": 2.85, "d_band_centres_from_the_fermi_level_eV": {"W75": -0.42}, "dipole_e_Å": 1.8}, "the free molecule": {"bonded_neighbours_Å": {"O166": "H167 0.96, H168 0.96", "H167": "O166 0.96", "H168": "O166 0.96"}, "bader_charges_e": {"O166": -1.13, "H167": 0.57, "H168": 0.57}, "homo_lumo_gap_eV": {"r²SCAN+rVV10": 7.22}}, "the bound molecule": {"bonded_neighbours_Å": {"W75": "H142 2.01, C140 2.42, 10 W at 2.66 to 3.17", "C127": "H134 1.10, H135 1.10, N126 1.45, C128 1.53", "O166": "H168 0.96, H167 0.99", "H167": "O166 0.99", "H168": "O166 0.96"}, "bader_charges_e": {"W75": 0.1, "C127": 0.39, "O166": -1.21, "H167": 0.53, "H168": 0.57, "sum over the atoms from the gas": -0.11}, "work_function_eV": 2.98, "dipole_e_Å": 1.7}}, "vibrations": {"method": "r²SCAN+rVV10, harmonic, with imaginary wavenumbers written as negative", "moving_atoms": "H3O", "zero_point_energy_less_the_reactants_eV": 0.07, "wavenumbers_per_cm": [3794, 3249, 3003, 1611, 1297, 1142, 583, 314, 255, 183, 164, 148]}, "positions_Å": "W75 10.42 -1.11 12.62; N126 11.27 3.26 16.32; C127 10.49 2.05 16.49; C128 10.31 1.64 17.95; H134 9.50 2.20 16.02; H135 10.97 1.24 15.92; O166 8.90 -0.53 15.89; H167 8.83 -0.72 14.92; H168 9.27 0.36 15.87"}, "reactions": [{"sort": "the group's replacement by the co-reactant", "equation": "C₇H₁₈NSi* + H₂O → SiMe₃(NEt₂) + OH*", "reacting_bonds": {"where_the_path's_search_began": "at a W atom bonded to one C and ten W, for the first molecule that was tried", "bonds_to_form": ["H167–C140"], "bonds_to_break": ["O166–H167"], "pairs_that_the_search_drew_together": ["O166–W79"], "bonds_free_to_break_or_stay": ["C140–W75", "C140–W79", "C140–W80", "N153–W70"]}, "outcome": "One saddle was found on the path. The product has a lower form, which a learned potential found and DFT relaxed, and the way to it wasn't calculated.", "values": [{"quantity": "barrier, from the bound molecule to the highest saddle", "eV": {"r²SCAN+rVV10": 0.99, "optB88-vdW": 0.83, "rev-vdW-DF2": 0.94, "RPBE": 0.8}, "agreement": "The slab's 3 methods with dispersion span 0.16 eV, or 16% of r²SCAN+rVV10's value."}, {"quantity": "energy of the highest saddle, from the reactants apart", "eV": {"r²SCAN+rVV10": 0.67, "optB88-vdW": 0.58, "rev-vdW-DF2": 0.73, "RPBE": 1.19}, "agreement": "The slab's 3 methods with dispersion agree on the sign, and span 0.15 eV, or 22% of r²SCAN+rVV10's value. RPBE, without dispersion, has the same sign as r²SCAN+rVV10."}, {"quantity": "reaction energy with all the products on the surface, from the reactants apart", "eV": {"r²SCAN+rVV10": -0.81, "optB88-vdW": -1.14, "rev-vdW-DF2": -0.85, "RPBE": -1.41}, "agreement": "The slab's 3 methods with dispersion agree on the sign, and span 0.33 eV, or 41% of r²SCAN+rVV10's value. RPBE, without dispersion, has the same sign as r²SCAN+rVV10."}, {"quantity": "reaction energy with the by-product in the gas, from the reactants apart", "eV": {"r²SCAN+rVV10": 0.07, "optB88-vdW": -0.09, "rev-vdW-DF2": -0.12, "RPBE": -2.44}, "agreement": "The slab's 3 methods with dispersion disagree on the sign, and span 0.19 eV, about a value near zero. RPBE, without dispersion, has the opposite sign to r²SCAN+rVV10."}, {"quantity": "the same, with the product in its settled form", "eV": {"r²SCAN+rVV10": -0.06, "optB88-vdW": -0.16, "rev-vdW-DF2": -0.21, "RPBE": -2.43}, "agreement": "The slab's 3 methods with dispersion agree on the sign, and span 0.15 eV, about a value near zero. RPBE, without dispersion, has the same sign as r²SCAN+rVV10."}, {"quantity": "desorption energy of the by-product, which includes the surface's relaxation afterwards, with no barrier searched for", "eV": {"r²SCAN+rVV10": 0.88, "optB88-vdW": 1.05, "rev-vdW-DF2": 0.73, "RPBE": -1.03}, "agreement": "The slab's 3 methods with dispersion agree on the sign, and span 0.32 eV, or 36% of r²SCAN+rVV10's value. RPBE, without dispersion, has the opposite sign to r²SCAN+rVV10."}], "states": [{"state": "the path's start", "is": "a minimum", "energy_eV": 0.04, "lengths_Å": {"H167–C140": 2.8, "O166–H167": 0.97, "O166–W79": 3.91, "C140–W75": 2.2, "C140–W79": 3.98, "C140–W80": 3.62, "N153–W70": 2.5}, "other_bonds_since_the_reactants": "W80–O166 formed, and W75–H142 parted"}, {"state": "the saddle", "is": "a saddle", "energy_eV": 0.67, "lengths_Å": {"H167–C140": 1.66, "O166–H167": 1.02, "O166–W79": 2.63, "C140–W75": 2.35, "C140–W79": 3.95, "C140–W80": 3.79, "N153–W70": 2.88}, "angles_deg": {"O166–H167–C140": 170, "W75–C140–H167": 82, "W79–C140–H167": 45, "W80–C140–H167": 37}, "imaginary_wavenumber_per_cm": 146, "bonded_neighbours_Å": {"W70": "10 W at 2.73 to 3.18", "W75": "C140 2.35, 10 W at 2.72 to 3.20", "W79": "10 W at 2.67 to 3.20", "W80": "O166 2.18, 10 W at 2.66 to 3.21", "C140": "H141 1.10, H142 1.10, Si139 1.86, W75 2.35", "N153": "C152 1.47, C154 1.48, Si139 1.79", "O166": "H168 0.97, H167 1.02, W80 2.18", "H167": "O166 1.02"}, "bader_charges_e": {"W70": 0.1, "W75": 0.27, "W79": 0.01, "W80": 0.17, "C140": -1.26, "N153": -1.45, "O166": -1.26, "H167": 0.61}, "work_function_eV": 2.87, "dipole_e_Å": 1.78, "other_bonds_since_the_reactants": "W75–H142 and W79–Si139 parted"}, {"state": "the path's end", "is": "a minimum", "energy_eV": -0.81, "lengths_Å": {"H167–C140": 1.09, "O166–H167": 2.85, "O166–W79": 2.15, "C140–W75": 3.58, "C140–W79": 4.55, "C140–W80": 4.64, "N153–W70": 4.69}, "bonded_neighbours_Å": {"W70": "10 W at 2.67 to 3.16", "W75": "10 W at 2.63 to 3.18", "W79": "O166 2.15, 10 W at 2.69 to 3.21", "W80": "O166 2.15, 10 W at 2.71 to 3.19", "C140": "H167 1.09, H141 1.09, H142 1.10, Si139 1.87", "N153": "C152 1.45, C154 1.45, Si139 1.73", "O166": "H168 0.97, W80 2.15, W79 2.15", "H167": "C140 1.09"}, "bader_charges_e": {"W70": -0.05, "W75": -0.01, "W79": 0.24, "W80": 0.25, "C140": -0.75, "N153": -1.54, "O166": -1.22, "H167": 0.01}, "work_function_eV": 3.29, "dipole_e_Å": 1.44, "other_bonds_since_the_reactants": "W80–O166 formed, and W75–H142 and W79–Si139 parted"}, {"state": "the surface after the step", "is": "a minimum", "lengths_Å": {"O166–W79": 2.15}, "bonded_neighbours_Å": {"W70": "10 W at 2.67 to 3.16", "W75": "10 W at 2.61 to 3.18", "W79": "O166 2.15, 10 W at 2.70 to 3.22", "W80": "O166 2.16, 10 W at 2.70 to 3.19", "O166": "H168 0.97, W79 2.15, W80 2.16"}, "bader_charges_e": {"W70": -0.07, "W75": -0.03, "W79": 0.25, "W80": 0.26, "O166": -1.22}, "work_function_eV": 3.26, "dipole_e_Å": 1.46, "other_bonds_since_the_reactants": "W80–O166 formed"}, {"state": "the leaving gas", "is": "a molecule of SiC₇H₁₉N", "lengths_Å": {"H167–C140": 1.09}, "bonded_neighbours_Å": {"C140": "H167 1.09, H142 1.09, H141 1.09, Si139 1.87", "N153": "C152 1.45, C154 1.46, Si139 1.73", "H167": "C140 1.09"}, "bader_charges_e": {"C140": -0.72, "N153": -1.53, "H167": 0.0}, "homo_lumo_gap_eV": {"r²SCAN+rVV10": 4.64}}, {"state": "the settled product", "bonded_neighbours_Å": {"W70": "10 W at 2.68 to 3.17", "W75": "O166 2.16, 10 W at 2.70 to 3.21", "W79": "10 W at 2.61 to 3.21", "W80": "O166 2.15, 10 W at 2.71 to 3.20", "O166": "H168 0.97, W80 2.15, W75 2.16"}, "bader_charges_e": {"W70": -0.09, "W75": 0.25, "W79": -0.1, "W80": 0.25, "O166": -1.23}, "work_function_eV": 3.25, "dipole_e_Å": 1.47}], "vibrations_at_its_top": {"method": "r²SCAN+rVV10, harmonic, with imaginary wavenumbers written as negative", "moving_atoms": "C7H20NOSi", "zero_point_energy_less_the_reactants_eV": 0.07, "wavenumbers_per_cm": [3710, 3117, 3099, 3098, 3094, 3087, 3083, 3075, 3071, 3045, 3040, 3031, 3022, 3007, 2995, 2973, 2941, 2850, 2730, 2699, 1497, 1494, 1480, 1471, 1463, 1454, 1453, 1445, 1443, 1416, 1407, 1386, 1384, 1360, 1346, 1329, 1316, 1303, 1266, 1258, 1184, 1149, 1106, 1076, 1063, 1024, 953, 909, 895, 884, 849, 812, 792, 777, 771, 740, 714, 703, 676, 662, 611, 579, 496, 445, 430, 408, 378, 376, 342, 334, 319, 302, 294, 269, 263, 244, 235, 229, 209, 187, 166, 163, 142, 118, 98, 83, 76, 58, 44, -156]}, "positions_Å": {"the saddle": "W65 2.10 6.56 12.63; W70 4.62 7.65 12.75; W75 4.42 10.37 12.77; W79 7.15 8.70 12.63; W80 7.01 11.48 12.64; Si139 4.98 8.82 16.27; C140 4.45 10.18 15.11; H141 4.50 11.14 15.63; H142 3.37 10.00 15.06; C143 4.28 9.20 17.98; H144 4.40 8.37 18.68; H145 4.82 10.05 18.38; H146 3.22 9.47 17.96; C147 6.81 8.55 16.62; H148 6.90 7.79 17.40; H149 7.24 9.47 17.03; H150 7.41 8.24 15.76; C151 5.01 5.55 17.30; C152 5.07 6.08 15.87; N153 4.30 7.31 15.60; C154 2.91 7.22 16.10; C155 2.08 6.06 15.61; H156 5.69 4.70 17.39; H157 5.34 6.30 18.02; H158 4.01 5.22 17.59; H159 6.10 6.27 15.57; H160 4.71 5.30 15.18; H161 2.92 7.20 17.19; H162 2.41 8.15 15.81; H163 1.27 5.87 16.31; H164 1.52 6.28 14.67; H165 2.64 5.13 15.49; O166 7.05 10.48 14.57; H167 6.09 10.40 14.88; H168 7.66 10.82 15.24", "the surface after the step": "W70 4.62 7.67 12.63; W75 4.39 10.38 12.58; W79 7.10 8.73 12.70; W80 6.98 11.46 12.70; O166 7.02 10.10 14.37; H168 7.86 10.20 14.84"}}], "rates": {"about": "Rates are by transition-state theory, from each named method's energies on r²SCAN+rVV10's structures, with a value for each temperature. The spread is the range of the methods' logarithms. rev-vdW-DF2 and optB88-vdW are close kin, so their agreement shows little. Gases are ideal, with their translation, rigid rotation, symmetry number and spin. Calculated vibrations are r²SCAN+rVV10's harmonic ones, of the whole molecule and of the surface's light atoms that it engages. A small imaginary one counts as real, and any under 50 cm⁻¹ is raised to that. Every site is taken to cover 0.2 nm², to match the calculated one, to ignore its neighbours and to trap each molecule that strikes it while it's empty. Desorption follows from that by detailed balance. “At once” marks a constant over kT/h, about 10¹³ s⁻¹, where this theory fails and no spread is given. A reaction's rate is how fast an unreacted site is converted for good, if that were its only reaction. A layer's group that leaves as a molecule counts as lost only once it's in the gas. The rate includes the wait for a molecule, so it can't exceed the collisions, and methods that all reach that limit may still differ on the barrier. Tunnelling, other conformers and a weakly bound molecule's free gliding are left out, so the spread isn't the whole error. These are single steps on an ideal face, and not rates of growth.", "celsius": [150, 250, 350, 450], "gas_pressure_Pa": 10, "log10_collisions_with_a_site_per_second": [4.8, 4.7, 4.7, 4.7], "the_whole_molecule": {"vibrations": "calculated", "entropy_of_adsorption_J_per_mol_K_at_250_C_and_1_bar": -136, "desorption": {"log10_rate_constant_per_second": {"r²SCAN+rVV10": [12.9, "at once", "at once", "at once"], "rev-vdW-DF2": ["at once", "at once", "at once", "at once"], "optB88-vdW": ["at once", "at once", "at once", "at once"]}}, "log10_share_of_sites_taken_if_it_did_not_react": {"r²SCAN+rVV10": [-8.1, -8.7, -9.1, -9.3], "rev-vdW-DF2": [-9.5, -9.8, -10.0, -10.1], "optB88-vdW": [-8.9, -9.3, -9.6, -9.8], "spread": [1.4, 1.1, 0.9, 0.8]}}, "reactions": [{"equation": "C₇H₁₈NSi* + H₂O → SiMe₃(NEt₂) + OH*", "vibrations": "calculated", "over_its_transition_state_from_the_bound_molecule": {"log10_prefactor_per_second_at_250_C": 13.1, "arrhenius_activation_energy_eV_at_250_C": {"r²SCAN+rVV10": 1.0, "rev-vdW-DF2": 0.95, "optB88-vdW": 0.85}, "log10_rate_constant_per_second": {"r²SCAN+rVV10": [1.1, 3.4, 4.9, 6.1], "rev-vdW-DF2": [1.8, 3.9, 5.4, 6.5], "optB88-vdW": [3.0, 4.9, 6.2, 7.2], "spread": [1.9, 1.5, 1.3, 1.1]}}, "log10_reverse_rate_constant_per_second": {"r²SCAN+rVV10": [-6.8, -3.6, -1.4, 0.2], "rev-vdW-DF2": [-7.9, -4.4, -2.1, -0.4], "optB88-vdW": [-9.6, -5.8, -3.2, -1.4], "spread": [2.8, 2.2, 1.8, 1.6]}, "desorption_of_its_by_product": {"log10_prefactor_per_second_at_250_C": 18.0, "arrhenius_activation_energy_eV_at_250_C": {"r²SCAN+rVV10": 0.81, "rev-vdW-DF2": 0.66, "optB88-vdW": 0.98}, "log10_rate_constant_per_second": {"r²SCAN+rVV10": [8.3, 10.2, 11.4, 12.3], "rev-vdW-DF2": [10.1, 11.7, 12.6, "at once"], "optB88-vdW": [6.3, 8.6, 10.0, 11.1], "spread": [3.8, 3.1, 2.6, null]}}, "log10_chance_that_a_colliding_molecule_reacts_before_it_leaves": {"r²SCAN+rVV10": [-11.8, -10.0, -8.8, -7.9], "rev-vdW-DF2": [-12.5, -10.6, -9.3, -8.3], "optB88-vdW": [-10.7, -9.2, -8.1, -7.3], "spread": [1.8, 1.4, 1.2, 1.0]}, "log10_rate_per_site_per_second": {"r²SCAN+rVV10": [-7.0, -5.3, -4.1, -3.3], "rev-vdW-DF2": [-7.7, -5.9, -4.6, -3.7], "optB88-vdW": [-5.9, -4.4, -3.4, -2.6], "spread": [1.8, 1.5, 1.2, 1.1]}}]}, "notes_on_the_results": {"doubts": ["The layer is crowded, in that its weakest molecule gains 0.3 eV less than a lone one in r²SCAN+rVV10. Any one molecule's loss can relieve that, so a fast loss may only thin the layer."]}, "run_times": ["r²SCAN+rVV10 relaxation, with the learned potential PET-MAD choosing the steps, 7 runs (140 to 168 atoms): 161 to 792 s each on 16 vCPUs (AMD EPYC, Intel Xeon).", "r²SCAN+rVV10 single point, with a search for lower electronic states, 10 runs (140 to 168 atoms): 1,062 to 4,145 s each on 16 vCPUs (AMD EPYC, Intel Xeon).", "r²SCAN+rVV10 relaxation of a molecule in the DFT code, with the learned potential PET-MAD choosing the steps, 2 runs (3 to 28 atoms): 14 to 112 s each on 8 vCPUs (AMD EPYC, Intel Xeon).", "r²SCAN+rVV10 single point of a molecule in the DFT code, with a search for lower electronic states, 2 runs (3 to 28 atoms): 15 to 115 s each on 8 vCPUs (AMD EPYC, Intel Xeon).", "search for the step's paths with the learned potential PET-MAD and D3(BJ) (168 atoms): 7,950 s on 32 vCPUs (AMD EPYC).", "r²SCAN+rVV10 search for saddles and their ends in the DFT code, with the learned potential PET-MAD choosing the steps (168 atoms): 2,491 s on 16 vCPUs (AMD EPYC).", "anneals by molecular dynamics, and relaxations with a learned potential, and not DFT (140 atoms): 65 s on one shared H100.", "rev-vdW-DF2 single point, with a search for lower electronic states, 2 runs (140 to 165 atoms): 496 to 602 s each on 16 vCPUs (AMD EPYC).", "optB88-vdW single point, with a search for lower electronic states, 2 runs (140 to 165 atoms): 673 to 1,546 s each on 16 vCPUs (AMD EPYC, Intel Xeon).", "RPBE single point, with a search for lower electronic states, 2 runs (140 to 165 atoms): 875 to 936 s each on 16 vCPUs (Intel Xeon).", "rev-vdW-DF2 single point of a molecule in the DFT code, with a search for lower electronic states, 2 runs (3 to 28 atoms): 9 to 47 s each on 8 vCPUs (AMD EPYC).", "optB88-vdW single point of a molecule in the DFT code, with a search for lower electronic states, 2 runs (3 to 28 atoms): 16 to 51 s each on 8 vCPUs (AMD EPYC).", "RPBE single point of a molecule in the DFT code, with a search for lower electronic states, 2 runs (3 to 28 atoms): 6 to 18 s each on 8 vCPUs (AMD EPYC).", "rev-vdW-DF2 single points on 4 structures in the DFT code, with a search for lower electronic states (168 atoms): 4,295 s on 16 vCPUs (Intel Xeon).", "optB88-vdW single points on 4 structures in the DFT code, with a search for lower electronic states (168 atoms): 3,556 s on 16 vCPUs (Intel Xeon).", "RPBE single points on 4 structures in the DFT code, with a search for lower electronic states (168 atoms): 3,191 s on 16 vCPUs (Intel Xeon).", "r²SCAN+rVV10 force constants by finite differences in the DFT code, 13 runs (140 to 168 atoms): 1,001 to 12,998 s each on 16 vCPUs (AMD EPYC, Intel Xeon).", "r²SCAN+rVV10 force constants by finite differences in the DFT code, 2 runs (3 to 28 atoms): 57 to 1,511 s each on 8 vCPUs (AMD EPYC)."]}